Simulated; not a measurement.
{"formula": "Ag2Al2SeS3", "space_group": "C2", "property": "spin–orbit splittings at the band edges", "method": {"name": "r²SCAN with spin–orbit coupling", "program": "dft", "known_error": "In our tests on 11 semiconductors with no atom heavier than tellurium, r²SCAN's split-off energies were typically 5% under the measured ones (in Carrier and Wei, arXiv:cond-mat/0403409), while its gaps are usually too narrow, and its spin splittings have had only one test against measurement (Sakano et al., arXiv:1205.3005)."}, "notes": ["The bands, and so the gap, were made self-consistent with spin–orbit coupling, with no atom moved.", "Coordinates of k are in the reciprocal axes of the conventional cell.", "The remaining notes are on the crystal's structure and ground state.", "r²SCAN puts Cu's and Ag's filled d levels too high, so such a compound's gap is typically 0.6 to 1.1 eV too narrow, and can close."], "structure": {"cell": {"a": 11.923, "b": 5.751, "c": 5.847, "beta": 118.54}, "sites": [["Ag", "4c", 0.134, 0, 0.8711], ["Al", "4c", 0.127, 0.5176, 0.3822], ["Se", "2a", 0, 0.2956, 0], ["S", "2b", 0, 0.7198, 0.5], ["S", "4c", 0.2508, 0.2668, 0.7026]], "relaxed_in": "r²SCAN", "starting_structure": "a calculated one from the Open Quantum Materials Database"}, "values": {"r²SCAN_gap_without_the_coupling_eV": 2.31, "r²SCAN_gap_with_the_coupling_eV": 2.28, "valence_top_at": "near k = (0.58, 0, −0.6)", "conduction_bottom_at": "Γ", "valence_spin_splitting_meV": 34, "conduction_spin_splitting_meV": 0, "conduction_spin_splitting_coefficient_α_eV_Å": "under 0.05"}, "ground_state": {"method": "r²SCAN", "program": "dft", "energy_above_hull_meV_per_atom": 3, "magnetic_order": "none"}, "notes_on_the_results": {"notes": ["Without the coupling, neither edge is a threefold level that lies clear of the other bands, so no split-off energy is given.", "Spins at the valence edge: the band's two branches lie 34 meV apart, with their spins along [1 0 2]. The edge is a valley away from the k-points at which time reversal makes them meet, so it has no Rashba coefficient. Of such points the band comes nearest to the edge at Γ, 28 meV lower, near which its branches part by 2αk, with α of 0.09 eV Å roughly across [1 0 1] and next to nothing along it.", "Spins at the conduction edge: the band's two branches lie within 1 meV of each other. Near Γ they have no splitting that is linear in k, or one with a coefficient under 0.05 eV Å."]}, "run_times": {"this_property": ["r²SCAN+SOC single point with band energies (8 atoms, 60 k-points, with a search for the band edges): 61 s on 16 vCPUs (AMD EPYC)."]}}